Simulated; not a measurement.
{"formula": "NaLiCuF4", "space_group": "Imma", "property": "relaxed structure and formation energy", "method": {"name": "r²SCAN", "program": "dft", "known_error": "On oxides and halides in our tests, it missed measured formation enthalpies by 0.07 eV per atom and volumes by 1% on average. Its competing phases and elements may have used any of our builds. Put on one zero, their energies agreed within 0.13 meV per atom in nine of ten, but about one magnetic run in fifty ended in another state."}, "notes": ["The hull is built from a list of measured and predicted phases of these elements, in the same method. Most of those were relaxed by a learned potential and then loosely by DFT, which in a few left the potential's cell as it was.", "In our tests the cohesive energies of 22 transition metals missed by 0.4 eV per atom on average, and a compound carries its elements' errors in proportion.", "A label such as F1 counts that element's sites, in the structure's order.", "The formation energy is relative to bcc Na, bcc Li, fcc Cu and F₂ molecules.", "Our list of phases has no other structure of this formula, so none was compared.", "Its gap is called direct or indirect in the zone of the magnetic cell, which is twice as large as the crystal's primitive cell and folds its bands.", "r²SCAN can choose the wrong magnetic order, or give one to a crystal that really has none."], "caution": "Some of these results are doubtful; see the notes after them.", "structure": {"cell": {"a": 6.718, "b": 6.685, "c": 6.973}, "sites": [["Na", "4e", 0, 0.25, 0.6135], ["Li", "4c", 0.25, 0.25, 0.25], ["Cu", "4a", 0, 0, 0], ["F", "8h", 0, 0.053, 0.2644], ["F", "8i", 0.1928, 0.25, 0.979]], "relaxed_in": "r²SCAN", "before_relaxation": {"source": "a calculated one from the Alexandria database", "space_group": "Imma", "cell": {"a": 6.43, "b": 6.662, "c": 8.064}, "sites": [["Na", "4e", 0, 0.25, 0.6397], ["Li", "4c", 0.25, 0.25, 0.25], ["Cu", "4a", 0, 0, 0], ["F", "8h", 0, 0.0425, 0.2355], ["F", "8i", 0.2094, 0.25, 0.9972]]}}, "values": {"formation_energy_eV_per_atom": -2.511, "energy_above_hull_meV_per_atom": 50, "cohesive_energy_eV_per_atom": 3.95, "band_gap_eV": 0.99, "gap_is_direct": true, "least_direct_gap_eV": 0.99, "density_g_per_cm3": 3.59, "volume_Å3_per_atom": 11.18, "magnetic_order": "antiferromagnetic", "kind_of_order_is_decided_in_this_method": false, "net_moment_μB_per_formula_unit": 0.0, "dimensions_of_bonding": 3, "is_polar": false, "nearest_neighbours_Å": {"Cu–F": 1.88, "Li–F": 1.93, "Na–F": 2.16}, "neighbours": {"Na": "8 F (4 at 2.16 to 2.20 and 4 at 2.77 to 2.86 Å)", "Li": "6 F (2 at 1.93 and 4 at 2.14 Å) [LiF₆ octahedron, uneven bonds, angles 76 to 104°]", "Cu": "6 F (2 at 1.88 and 4 at 2.12 Å, the nearest two 180° apart) [CuF₆ octahedron, uneven bonds, angles 75 to 105°]", "F1": "1 Cu at 1.88 Å, 2 Li at 2.14 Å and 2 Na at 2.20 and 2.77 Å", "F2": "1 Li at 1.93 Å, 2 Cu at 2.12 Å and 2 Na at 2.16 and 2.86 Å"}, "shortest_distances_of_other_pairs_Å": {"Li–Cu": 2.94, "Na–Li": 3.04, "Na–Cu": 3.17, "Cu–Cu": 3.34, "Li–Li": 3.36, "Na–Na": 3.7}, "lowest_mixture_of_other_formulas": [{"formula": "NaCuF3", "space_group": "P-1", "share_of_atoms": 0.714, "formation_energy_eV_per_atom": -2.317, "structure_is_from": "the Materials Project"}, {"formula": "LiF", "space_group": "Fm-3m", "share_of_atoms": 0.286, "formation_energy_eV_per_atom": -3.171, "structure_is_from": "the Materials Project"}], "energy_above_that_mixture_meV_per_atom": 50}, "notes_on_the_results": {"notes": ["DFT reaches this structure both by itself and after a learned potential has taken the relaxation's first steps. No distortion of lower symmetry was looked for, except any that an order of spins or orbitals brings, so the crystal may be unstable against one.", "Through its 8 F, Na shares faces with 2 Li and 2 Cu, edges with 4 Na, and corners with 6 Li and 6 Cu. Through its 6 F, Li shares faces with 2 Na, edges with 2 Li and 4 Cu, and corners with 6 Na. Through its 6 F, Cu shares faces with 2 Na, edges with 4 Li and 2 Cu, and corners with 6 Na.", "The magnetic order is undecided, since the lowest states are too close to rank with confidence.", "The gap depends on the order: in r²SCAN and on the same k-points, another state, with a net moment of 1.0 μB per formula unit, has a gap that is 0.16 eV narrower.", "Without a U, the gap in r²SCAN of a compound with moments on an open d shell can be several times too narrow."]}, "run_times": {"relaxation_and_ground_state": ["The learned potential PET-MAD, first guess at the structure, which DFT may not use (14 atoms): 12 s on 4 vCPUs (AMD EPYC).", "r²SCAN single point, 9 runs (14 atoms): from 5 s (108 k-points, light settings) to 17 s (192 k-points, spin-polarised, light settings) on 4 vCPUs (Intel Xeon), summing to 1.9 min.", "r²SCAN single point, 13 runs (spin-polarised): from 7 s (14 atoms, 256 k-points) to 24 s (28 atoms, 128 k-points) on 16 vCPUs (Intel Xeon), summing to 3.0 min.", "r²SCAN relaxation, 5 runs (spin-polarised): from 9 s (14 atoms, 4×4×4 k-mesh, 2 steps) to 49 s (28 atoms, 72 k-points, 12 steps) on 16 vCPUs (Intel Xeon), summing to 99 s.", "r²SCAN single point with band energies, 2 runs (28 atoms, 128 k-points, spin-polarised): 30 s (bands at 15 k-points) and 33 s (bands at 95 k-points) on 16 vCPUs (Intel Xeon).", "Together these used 1.7 vCPU-hours."]}}